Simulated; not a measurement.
{"material": "amorphous Hf₀.₉Mg₀.₁O₁.₃₈N₀.₃₅ on SiGe", "family": "amorphous insulators on silicon, germanium and other cubic channels", "design": {"channel": "SiGe", "host": "Hf", "guest": "Mg", "share": 0.1, "nitrogen": 0.2}, "what": "one periodic stack of amorphous Hf₀.₉Mg₀.₁O₁.₃₈N₀.₃₅ and SiGe(001), with two interfaces", "formula": "Hf40Mg4Ge44N18O73Si44", "method": "A stack is periodic, with two abrupt interfaces on SiGe(001), and has no native oxide, interlayer, hydrogen or fixed charge. The insulator has just enough extra anions to take the electrons of the faces' cut bonds. The channel is an unstrained, ordered cell of eight atoms, and not a random alloy. The insulator was melted and quenched between the faces by the learned potential PET-MAD, with every mass set to 25 u, under restraints that keep the channel whole, its back bonds free of anions, the anions apart and the film unpolarised. Then r²SCAN relaxed it for up to about eight steps at one k-point, with the channel's inner planes held, and lined up the two sides by the potentials at their atoms. The insulator's edges are medians over 6 cells of the glass alone, which PET-MAD quenched and r²SCAN relaxed. They are from PBE0 with 1/ε∞ of exact exchange, in one snapshot of PET-MAD's zero-point and 300 K vibrations. The channel's edges are HSE06's at r²SCAN's lattice, with the valence edge raised as spin–orbit coupling raises r²SCAN's. The code is our DFT code, but for the channel's lattice and spin–orbit shift and the glass's ε∞, which are VASP's.", "check_against_measurements": {"summary": "This method failed its check, against internal photoemission from one group on 12 channels and photoemission from seven groups on silicon. Between channels, a change in the insulator's conduction edge over the channel's valence edge was 0.68 eV off (root mean square), where 0.5 was allowed and predicting no change gives 0.70. A change of insulator was 0.69 eV off for electrons, against 0.64, and 0.87 for holes, against 0.92. Without silica, both were about twice as far off as predicting no change. Against internal photoemission, the conduction edges of insulators other than silica lay 0.5 eV too low on silicon, on average, and 0.5 eV too high on germanium. Barriers for holes were 0.7 eV too high on average, and Al₂O₃'s and HfO₂'s on silicon 0.9 to 2.3 eV too high. Nine of the alloy channels weren't compared, SiGe among them. The channel's gap, which the barrier for electrons subtracts, is unchecked, as are the density, the permittivity and the bonds.", "properties": {}}, "caveats": ["The potential feels no long-range field, and it sets where the ions near the interface end up, and so the interface's dipole. Melting eight pairs again in r²SCAN moved their mean barriers by up to 0.7 eV, and the standard errors leave that out.", "A stack has a gap if r²SCAN gives it over 0.3 eV at its one k-point. The others are averaged in, and the mean is unsound if they are the majority.", "By our own rule, a cell is partly crystallised if its cations' strongest Bragg peak is over half a perfect crystal's. Glassy ones have 0.15 to 0.4 of it, and some lie between.", "The hybrid's gaps of these glasses can miss those of real films by about 2 eV either way. Silica's is 9.9 eV against a measured 8.9 (Afanas'ev and Stesmans, 2000)."], "this_stack": {"electron_barrier_ev": 1.417, "hole_barrier_ev": 2.463, "r2scan_gap_at_one_k_point_ev": 0.713}, "mean_of_all_stacks": {"electron_barrier_ev": 1.628, "hole_barrier_ev": 2.249, "percent_with_a_gap": 70.0}, "partly_crystallised": false, "strongest_bragg_peak_of_the_cations": 0.293, "mean_atom_of_the_channel_faces": {"bonds_to_insulator_anions": 2.0, "bonds_to_insulator_cations": 0.125, "bonds_along_the_face": 0.0, "share_with_under_four_bonds": 0.0}, "largest_force_left_ev_angstrom": 0.098, "quench_ps": 13.8, "structure_from_learned_potential": {"lattice_angstrom": [[11.106, 0.0, 0.0], [0.0, 11.106, 0.0], [0.0, 0.0, 29.865]], "sites_fractional": [["Si", 0.0188, 0.9877, 0.4676], ["Ge", 0.2382, 0.3423, 0.4777], ["Si", 0.961, 0.5002, 0.4624], ["Ge", 0.2748, 0.7537, 0.4568], ["Si", 0.4529, 0.9811, 0.4708], ["Ge", 0.7895, 0.263, 0.4605], ["Si", 0.4966, 0.4658, 0.4662], ["Ge", 0.7609, 0.8149, 0.4759], ["Si", 0.1109, 0.4043, 0.4169], ["Ge", 0.3492, 0.1386, 0.4285], ["Si", 0.1218, 0.8651, 0.4167], ["Ge", 0.3991, 0.6129, 0.4168], ["Si", 0.623, 0.3587, 0.4179], ["Ge", 0.909, 0.1233, 0.4174], ["Si", 0.6138, 0.901, 0.4227], ["Ge", 0.8556, 0.6425, 0.421], ["Si", 0.0138, 0.2583, 0.371], ["Ge", 0.2466, 0.0039, 0.3742], ["Si", 0.9965, 0.7454, 0.3723], ["Ge", 0.2536, 0.5082, 0.3709], ["Si", 0.4929, 0.237, 0.3748], ["Ge", 0.7538, 0.0087, 0.374], ["Si", 0.5125, 0.756, 0.3737], ["Ge", 0.7399, 0.4998, 0.3733], ["Si", 0.1223, 0.125, 0.3254], ["Ge", 0.3778, 0.375, 0.3254], ["Si", 0.1223, 0.625, 0.3254], ["Ge", 0.3778, 0.875, 0.3254], ["Si", 0.6223, 0.125, 0.3254], ["Ge", 0.8778, 0.375, 0.3254], ["Si", 0.6223, 0.625, 0.3254], ["Ge", 0.8778, 0.875, 0.3254], ["Si", 0.0027, 0.0, 0.2789], ["Ge", 0.2472, 0.25, 0.2789], ["Si", 0.0027, 0.5, 0.2789], ["Ge", 0.2472, 0.75, 0.2789], ["Si", 0.5027, 0.0, 0.2789], ["Ge", 0.7472, 0.25, 0.2789], ["Si", 0.5027, 0.5, 0.2789], ["Ge", 0.7472, 0.75, 0.2789], ["Si", 0.1223, 0.375, 0.2324], ["Ge", 0.3778, 0.125, 0.2324], ["Si", 0.1223, 0.875, 0.2324], ["Ge", 0.3778, 0.625, 0.2324], ["Si", 0.6223, 0.375, 0.2324], ["Ge", 0.8778, 0.125, 0.2324], ["Si", 0.6223, 0.875, 0.2324], ["Ge", 0.8778, 0.625, 0.2324], ["Si", 0.0027, 0.25, 0.1859], ["Ge", 0.2472, 0.0, 0.1859], ["Si", 0.0027, 0.75, 0.1859], ["Ge", 0.2472, 0.5, 0.1859], ["Si", 0.5027, 0.25, 0.1859], ["Ge", 0.7472, 0.0, 0.1859], ["Si", 0.5027, 0.75, 0.1859], ["Ge", 0.7472, 0.5, 0.1859], ["Si", 0.1223, 0.125, 0.1395], ["Ge", 0.3778, 0.375, 0.1395], ["Si", 0.1223, 0.625, 0.1395], ["Ge", 0.3778, 0.875, 0.1395], ["Si", 0.6223, 0.125, 0.1395], ["Ge", 0.8778, 0.375, 0.1395], ["Si", 0.6223, 0.625, 0.1395], ["Ge", 0.8778, 0.875, 0.1395], ["Si", 0.0044, 0.9991, 0.094], ["Ge", 0.2367, 0.2599, 0.093], ["Si", 0.0044, 0.5009, 0.0866], ["Ge", 0.2475, 0.7477, 0.0928], ["Si", 0.5086, 0.9981, 0.0936], ["Ge", 0.749, 0.2482, 0.0905], ["Si", 0.5087, 0.4972, 0.0931], ["Ge", 0.7603, 0.74, 0.0915], ["Si", 0.1265, 0.3803, 0.0363], ["Ge", 0.3791, 0.1343, 0.0554], ["Si", 0.1256, 0.8775, 0.0476], ["Ge", 0.3863, 0.6266, 0.0493], ["Si", 0.6272, 0.3767, 0.0432], ["Ge", 0.8796, 0.1165, 0.0458], ["Si", 0.6427, 0.8769, 0.0491], ["Ge", 0.8873, 0.6269, 0.0346], ["Si", 0.0236, 0.2127, 0.9991], ["Ge", 0.2459, 0.0263, 0.0058], ["Si", 0.007, 0.7819, 0.9925], ["Ge", 0.2987, 0.4923, 0.9925], ["Si", 0.4827, 0.2603, 0.0059], ["Ge", 0.782, 0.9667, 0.9926], ["Si", 0.5312, 0.7405, 0.0088], ["Ge", 0.7185, 0.5221, 0.9878], ["Hf", 0.2467, 0.184, 0.675], ["Hf", 0.1329, 0.5497, 0.8009], ["Hf", 0.6756, 0.673, 0.8131], ["O", 0.538, 0.3308, 0.814], ["N", 0.3052, 0.163, 0.5764], ["O", 0.4953, 0.0381, 0.5185], ["O", 0.2989, 0.5709, 0.7697], ["O", 0.4357, 0.1896, 0.6563], ["O", 0.0409, 0.9456, 0.7808], ["O", 0.5341, 0.1528, 0.9745], ["N", 0.7085, 0.9908, 0.9354], ["O", 0.6919, 0.4592, 0.6858], ["N", 0.5395, 0.3468, 0.5739], ["Hf", 0.0082, 0.3048, 0.9005], ["Hf", 0.7925, 0.2952, 0.6896], ["Hf", 0.0536, 0.467, 0.6949], ["Hf", 0.3612, 0.9036, 0.8406], ["O", 0.6569, 0.09, 0.5779], ["O", 0.7773, 0.1896, 0.5153], ["O", 0.4817, 0.0075, 0.8807], ["Hf", 0.6328, 0.6208, 0.7023], ["N", 0.3852, 0.7656, 0.8834], ["Hf", 0.415, 0.7111, 0.7619], ["O", 0.9028, 0.1332, 0.6841], ["Hf", 0.9173, 0.8038, 0.7537], ["O", 0.6003, 0.2632, 0.7147], ["O", 0.1871, 0.5831, 0.6758], ["O", 0.2787, 0.6565, 0.5967], ["Hf", 0.9554, 0.1008, 0.75], ["O", 0.246, 0.8156, 0.6808], ["O", 0.3912, 0.2639, 0.8881], ["O", 0.2956, 0.0978, 0.8401], ["O", 0.2376, 0.6865, 0.5128], ["N", 0.9086, 0.8794, 0.9656], ["Hf", 0.4945, 0.1666, 0.8429], ["Hf", 0.5314, 0.3564, 0.6544], ["Hf", 0.1861, 0.9282, 0.7295], ["O", 0.7133, 0.8641, 0.5331], ["O", 0.8119, 0.9239, 0.6113], ["O", 0.5847, 0.536, 0.501], ["O", 0.618, 0.227, 0.8909], ["Hf", 0.6478, 0.9456, 0.7802], ["N", 0.3228, 0.5677, 0.9376], ["O", 0.3168, 0.9306, 0.5783], ["O", 0.4339, 0.4537, 0.7028], ["O", 0.2934, 0.8496, 0.7777], ["Hf", 0.4663, 0.06, 0.5829], ["O", 0.1292, 0.0902, 0.6391], ["N", 0.5357, 0.8065, 0.8014], ["O", 0.6644, 0.7134, 0.8831], ["O", 0.9346, 0.2072, 0.9522], ["Hf", 0.8085, 0.0211, 0.5492], ["Hf", 0.1367, 0.5688, 0.5505], ["O", 0.9752, 0.4504, 0.9347], ["N", 0.3929, 0.3815, 0.493], ["O", 0.4806, 0.8231, 0.966], ["O", 0.3551, 0.2457, 0.7478], ["O", 0.5469, 0.5723, 0.7712], ["O", 0.3449, 0.4106, 0.6248], ["O", 0.6814, 0.0697, 0.8301], ["O", 0.2067, 0.5816, 0.8609], ["N", 0.1338, 0.1199, 0.9773], ["Hf", 0.8963, 0.3567, 0.8049], ["O", 0.7271, 0.7059, 0.655], ["O", 0.0161, 0.4496, 0.847], ["N", 0.9458, 0.7088, 0.8912], ["O", 0.0225, 0.4451, 0.7607], ["O", 0.2725, 0.3839, 0.8157], ["O", 0.0192, 0.6135, 0.6008], ["Hf", 0.3175, 0.4361, 0.8848], ["Hf", 0.7001, 0.2738, 0.5723], ["O", 0.0885, 0.1258, 0.8873], ["O", 0.1872, 0.8791, 0.8672], ["O", 0.538, 0.5424, 0.6303], ["Hf", 0.3593, 0.5793, 0.6549], ["O", 0.1892, 0.3289, 0.9125], ["Mg", 0.4359, 0.8817, 0.6762], ["O", 0.9614, 0.0784, 0.5778], ["O", 0.0263, 0.2075, 0.8005], ["N", 0.7681, 0.5022, 0.8291], ["N", 0.9145, 0.4052, 0.6598], ["Hf", 0.3662, 0.7751, 0.5522], ["O", 0.7503, 0.7026, 0.7478], ["O", 0.6889, 0.2526, 0.6378], ["N", 0.4642, 0.7067, 0.6966], ["O", 0.0146, 0.5782, 0.5032], ["O", 0.528, 0.7109, 0.5664], ["O", 0.0796, 0.8792, 0.6058], ["O", 0.1102, 0.0267, 0.5073], ["Hf", 0.8568, 0.5654, 0.6283], ["O", 0.5006, 0.5032, 0.8767], ["O", 0.1422, 0.1105, 0.731], ["Hf", 0.3489, 0.3353, 0.564], ["Mg", 0.21, 0.2149, 0.7901], ["O", 0.041, 0.6917, 0.7805], ["Hf", 0.4891, 0.1256, 0.7225], ["Hf", 0.4166, 0.4123, 0.7693], ["O", 0.3362, 0.0223, 0.7015], ["Hf", 0.9611, 0.9973, 0.6426], ["N", 0.186, 0.3992, 0.5351], ["Hf", 0.0965, 0.7425, 0.6522], ["Hf", 0.7667, 0.119, 0.8839], ["O", 0.8338, 0.2521, 0.7547], ["Hf", 0.6546, 0.3972, 0.8691], ["O", 0.7703, 0.4385, 0.5825], ["Hf", 0.8873, 0.5433, 0.8889], ["O", 0.89, 0.9339, 0.4905], ["O", 0.7924, 0.8182, 0.8195], ["N", 0.6004, 0.6328, 0.9776], ["N", 0.8424, 0.2833, 0.8656], ["O", 0.7555, 0.6547, 0.5759], ["Hf", 0.5029, 0.6573, 0.9157], ["O", 0.959, 0.6407, 0.6832], ["O", 0.8763, 0.3904, 0.4798], ["Mg", 0.0635, 0.9904, 0.8438], ["N", 0.3804, 0.8523, 0.4865], ["O", 0.5808, 0.9694, 0.7168], ["O", 0.167, 0.3318, 0.6894], ["Hf", 0.5205, 0.9933, 0.9448], ["Hf", 0.1629, 0.0366, 0.5729], ["Hf", 0.615, 0.54, 0.5665], ["O", 0.8209, 0.9709, 0.7537], ["O", 0.3264, 0.019, 0.9503], ["O", 0.3932, 0.3559, 0.9807], ["Hf", 0.8191, 0.8293, 0.8924], ["O", 0.5235, 0.9109, 0.6192], ["N", 0.0131, 0.8787, 0.6966], ["Hf", 0.2112, 0.7206, 0.9036], ["O", 0.905, 0.991, 0.8775], ["O", 0.4897, 0.0591, 0.7874], ["Mg", 0.0029, 0.0303, 0.9365], ["Hf", 0.6728, 0.8066, 0.5999], ["O", 0.1217, 0.7443, 0.9615], ["O", 0.7294, 0.4818, 0.9258], ["Hf", 0.2552, 0.1523, 0.9091]]}, "structure_after_r2scan": {"lattice_angstrom": [[11.106, 0.0, 0.0], [0.0, 11.106, 0.0], [0.0, 0.0, 29.865]], "sites_fractional": [["Si", 0.0111, 0.983, 0.4659], ["Ge", 0.2412, 0.3358, 0.475], ["Si", 0.9586, 0.4941, 0.4621], ["Ge", 0.2737, 0.7502, 0.4573], ["Si", 0.4448, 0.9816, 0.4719], ["Ge", 0.7864, 0.2585, 0.4599], ["Si", 0.4965, 0.4612, 0.4658], ["Ge", 0.7552, 0.8111, 0.473], ["Si", 0.11, 0.4007, 0.4166], ["Ge", 0.3433, 0.1367, 0.4289], ["Si", 0.1198, 0.86, 0.4173], ["Ge", 0.3969, 0.6102, 0.4175], ["Si", 0.6217, 0.3555, 0.4176], ["Ge", 0.9054, 0.1218, 0.4169], ["Si", 0.6072, 0.9006, 0.4231], ["Ge", 0.8543, 0.6397, 0.4217], ["Si", 0.0119, 0.2561, 0.3706], ["Ge", 0.2433, 0.0011, 0.3741], ["Si", 0.9942, 0.7437, 0.3719], ["Ge", 0.2518, 0.5065, 0.3706], ["Si", 0.4902, 0.236, 0.3744], ["Ge", 0.7509, 0.005, 0.3739], ["Si", 0.5093, 0.7539, 0.3735], ["Ge", 0.7382, 0.4981, 0.3733], ["Si", 0.1223, 0.125, 0.3254], ["Ge", 0.3778, 0.375, 0.3254], ["Si", 0.1223, 0.625, 0.3254], ["Ge", 0.3778, 0.875, 0.3254], ["Si", 0.6223, 0.125, 0.3254], ["Ge", 0.8778, 0.375, 0.3254], ["Si", 0.6223, 0.625, 0.3254], ["Ge", 0.8778, 0.875, 0.3254], ["Si", 0.0027, 0.0, 0.2789], ["Ge", 0.2472, 0.25, 0.2789], ["Si", 0.0027, 0.5, 0.2789], ["Ge", 0.2472, 0.75, 0.2789], ["Si", 0.5027, 0.0, 0.2789], ["Ge", 0.7472, 0.25, 0.2789], ["Si", 0.5027, 0.5, 0.2789], ["Ge", 0.7472, 0.75, 0.2789], ["Si", 0.1223, 0.375, 0.2324], ["Ge", 0.3778, 0.125, 0.2324], ["Si", 0.1223, 0.875, 0.2324], ["Ge", 0.3778, 0.625, 0.2324], ["Si", 0.6223, 0.375, 0.2324], ["Ge", 0.8778, 0.125, 0.2324], ["Si", 0.6223, 0.875, 0.2324], ["Ge", 0.8778, 0.625, 0.2324], ["Si", 0.0027, 0.25, 0.1859], ["Ge", 0.2472, 0.0, 0.1859], ["Si", 0.0027, 0.75, 0.1859], ["Ge", 0.2472, 0.5, 0.1859], ["Si", 0.5027, 0.25, 0.1859], ["Ge", 0.7472, 0.0, 0.1859], ["Si", 0.5027, 0.75, 0.1859], ["Ge", 0.7472, 0.5, 0.1859], ["Si", 0.1223, 0.125, 0.1395], ["Ge", 0.3778, 0.375, 0.1395], ["Si", 0.1223, 0.625, 0.1395], ["Ge", 0.3778, 0.875, 0.1395], ["Si", 0.6223, 0.125, 0.1395], ["Ge", 0.8778, 0.375, 0.1395], ["Si", 0.6223, 0.625, 0.1395], ["Ge", 0.8778, 0.875, 0.1395], ["Si", 0.0024, 1.0, 0.0941], ["Ge", 0.2362, 0.2591, 0.0932], ["Si", 0.0029, 0.5008, 0.0867], ["Ge", 0.2465, 0.7478, 0.0934], ["Si", 0.5074, 0.9986, 0.0941], ["Ge", 0.748, 0.2483, 0.0908], ["Si", 0.5068, 0.4983, 0.0927], ["Ge", 0.7594, 0.7403, 0.0912], ["Si", 0.1225, 0.3778, 0.0362], ["Ge", 0.377, 0.1311, 0.0554], ["Si", 0.1231, 0.8761, 0.0483], ["Ge", 0.3821, 0.6266, 0.0486], ["Si", 0.6236, 0.3736, 0.043], ["Ge", 0.8754, 0.1153, 0.0454], ["Si", 0.6383, 0.8763, 0.0489], ["Ge", 0.8857, 0.6262, 0.0336], ["Si", 0.0194, 0.2106, 0.999], ["Ge", 0.2408, 0.0248, 0.0068], ["Si", 0.0051, 0.7821, 0.9931], ["Ge", 0.2944, 0.4888, 0.9929], ["Si", 0.4787, 0.2574, 0.0057], ["Ge", 0.7779, 0.9635, 0.9922], ["Si", 0.5278, 0.7385, 0.0087], ["Ge", 0.7132, 0.5188, 0.9887], ["Hf", 0.2427, 0.1728, 0.6632], ["Hf", 0.1302, 0.5409, 0.8008], ["Hf", 0.6728, 0.667, 0.8126], ["O", 0.5342, 0.3274, 0.8141], ["N", 0.2875, 0.1585, 0.586], ["O", 0.4777, 0.0449, 0.5198], ["O", 0.2961, 0.5665, 0.7701], ["O", 0.4378, 0.1832, 0.6538], ["O", 0.0364, 0.9366, 0.7798], ["O", 0.5297, 0.1508, 0.9737], ["N", 0.7036, 0.9858, 0.9353], ["O", 0.6905, 0.4504, 0.686], ["N", 0.5335, 0.3394, 0.5742], ["Hf", 0.0045, 0.2987, 0.8997], ["Hf", 0.7888, 0.2844, 0.6889], ["Hf", 0.0545, 0.4533, 0.6934], ["Hf", 0.3545, 0.9006, 0.8403], ["O", 0.647, 0.0814, 0.5774], ["O", 0.7681, 0.1806, 0.5139], ["O", 0.4742, 0.0049, 0.8811], ["Hf", 0.6277, 0.6117, 0.702], ["N", 0.3801, 0.7613, 0.8829], ["Hf", 0.4106, 0.7075, 0.7616], ["O", 0.8914, 0.1202, 0.6835], ["Hf", 0.9119, 0.7954, 0.7546], ["O", 0.5945, 0.2547, 0.7141], ["O", 0.1858, 0.5752, 0.677], ["O", 0.2698, 0.6571, 0.5979], ["Hf", 0.9497, 0.0933, 0.7496], ["O", 0.2406, 0.8106, 0.6798], ["O", 0.3877, 0.2604, 0.8879], ["O", 0.2908, 0.0943, 0.84], ["O", 0.2368, 0.6792, 0.5129], ["N", 0.906, 0.8774, 0.9659], ["Hf", 0.4889, 0.1628, 0.8421], ["Hf", 0.5303, 0.3502, 0.6541], ["Hf", 0.1768, 0.9248, 0.7277], ["O", 0.7068, 0.851, 0.5309], ["O", 0.7989, 0.9148, 0.6097], ["O", 0.5857, 0.5292, 0.5006], ["O", 0.6133, 0.2209, 0.89], ["Hf", 0.6397, 0.9413, 0.7786], ["N", 0.3173, 0.5642, 0.9377], ["O", 0.3063, 0.9281, 0.5766], ["O", 0.4296, 0.4462, 0.7021], ["O", 0.2915, 0.8488, 0.7755], ["Hf", 0.4576, 0.0547, 0.5854], ["O", 0.1111, 0.0741, 0.6381], ["N", 0.5333, 0.8005, 0.8014], ["O", 0.6631, 0.7072, 0.8828], ["O", 0.9317, 0.2041, 0.9522], ["Hf", 0.797, 0.0105, 0.5478], ["Hf", 0.1346, 0.5592, 0.5497], ["O", 0.9718, 0.4444, 0.9343], ["N", 0.3936, 0.3763, 0.4928], ["O", 0.4764, 0.8185, 0.9654], ["O", 0.3531, 0.2418, 0.7499], ["O", 0.5432, 0.5673, 0.7706], ["O", 0.3414, 0.4118, 0.6216], ["O", 0.6751, 0.0618, 0.8298], ["O", 0.2003, 0.5775, 0.861], ["N", 0.1308, 0.1192, 0.978], ["Hf", 0.8914, 0.3517, 0.8045], ["O", 0.7216, 0.7004, 0.6555], ["O", 0.0111, 0.4429, 0.8463], ["N", 0.9437, 0.7027, 0.8926], ["O", 0.0292, 0.4288, 0.7595], ["O", 0.2678, 0.3798, 0.816], ["O", 0.0171, 0.5973, 0.6003], ["Hf", 0.3129, 0.4324, 0.8848], ["Hf", 0.6937, 0.2649, 0.5714], ["O", 0.0862, 0.1212, 0.8884], ["O", 0.1822, 0.8757, 0.8661], ["O", 0.5376, 0.5369, 0.6315], ["Hf", 0.3556, 0.5752, 0.6546], ["O", 0.1853, 0.3252, 0.9122], ["Mg", 0.4287, 0.8759, 0.6761], ["O", 0.9492, 0.0652, 0.5766], ["O", 0.0209, 0.1938, 0.8019], ["N", 0.7644, 0.4948, 0.8291], ["N", 0.9119, 0.3933, 0.6594], ["Hf", 0.3604, 0.771, 0.5529], ["O", 0.7472, 0.6931, 0.7475], ["O", 0.6855, 0.245, 0.6368], ["N", 0.46, 0.7009, 0.6965], ["O", 0.0126, 0.5705, 0.5033], ["O", 0.5198, 0.7001, 0.5664], ["O", 0.0692, 0.8658, 0.604], ["O", 0.1003, 0.0224, 0.5063], ["Hf", 0.854, 0.5539, 0.6288], ["O", 0.4964, 0.4993, 0.8772], ["O", 0.1314, 0.1043, 0.7291], ["Hf", 0.3421, 0.3267, 0.5641], ["Mg", 0.2035, 0.21, 0.7882], ["O", 0.0349, 0.6802, 0.7801], ["Hf", 0.4779, 0.1215, 0.7217], ["Hf", 0.4134, 0.4081, 0.7694], ["O", 0.3267, 0.0221, 0.6972], ["Hf", 0.9471, 0.9833, 0.6425], ["N", 0.1842, 0.3907, 0.5331], ["Hf", 0.0938, 0.7321, 0.6512], ["Hf", 0.7608, 0.1126, 0.8832], ["O", 0.8317, 0.2467, 0.7541], ["Hf", 0.6501, 0.3915, 0.8695], ["O", 0.7641, 0.4285, 0.582], ["Hf", 0.8837, 0.538, 0.8895], ["O", 0.8824, 0.9273, 0.4884], ["O", 0.7935, 0.8078, 0.8191], ["N", 0.5964, 0.6299, 0.978], ["N", 0.8386, 0.2759, 0.8649], ["O", 0.7499, 0.6447, 0.5765], ["Hf", 0.4987, 0.6543, 0.9158], ["O", 0.9562, 0.6272, 0.6815], ["O", 0.874, 0.3842, 0.4798], ["Mg", 0.0598, 0.9934, 0.8423], ["N", 0.3768, 0.8505, 0.4874], ["O", 0.5685, 0.963, 0.7157], ["O", 0.1664, 0.32, 0.6814], ["Hf", 0.5147, 0.9898, 0.9448], ["Hf", 0.1474, 0.0248, 0.5726], ["Hf", 0.6099, 0.5304, 0.5664], ["O", 0.8145, 0.9634, 0.7538], ["O", 0.3223, 0.0158, 0.9514], ["O", 0.3868, 0.3514, 0.9806], ["Hf", 0.8172, 0.8236, 0.8915], ["O", 0.5114, 0.9004, 0.6172], ["N", 0.0058, 0.8667, 0.6955], ["Hf", 0.2053, 0.7172, 0.9033], ["O", 0.9017, 0.9859, 0.8769], ["O", 0.4842, 0.0535, 0.7868], ["Mg", 0.9997, 0.0259, 0.9366], ["Hf", 0.6651, 0.794, 0.6], ["O", 0.1194, 0.7466, 0.9615], ["O", 0.7252, 0.4754, 0.9265], ["Hf", 0.2526, 0.1501, 0.9096]]}, "definitions": "The barrier for holes is the channel's valence edge less the insulator's, and that for electrons is the insulator's conduction edge less the channel's. By our own rule, the glass's valence edge passes over one filled level for every 20 anions, which in oxides usually puts it 0.2 to 0.7 eV under the highest, and with nitrogen can put it further. Its conduction edge passes over up to as many empty levels that are spread over fewer than ten atoms.", "run_times": ["r²SCAN and HSE06 on the channel's crystal in our DFT code (8 atoms): 40 s on 16 vCPUs (AMD EPYC).", "melt, quench and vibrations of the glass with PET-MAD, 6 runs (109 atoms): 1,259 to 2,112 s each on 4 vCPUs (AMD EPYC, Intel Xeon).", "r²SCAN relaxation of the glass in our DFT code, 6 runs (109 atoms): 216 to 1,172 s each on 16 vCPUs (AMD EPYC, Intel Xeon).", "levels of the glass in our DFT code, once with HSE06 and twice with dielectric-dependent PBE0, 6 runs (109 atoms): 766 to 1,844 s each on 16 vCPUs (Intel Xeon).", "melt and quench of the insulator on the channel with PET-MAD, 10 runs (223 atoms): 515 to 1,084 s each on 16 vCPUs (AMD EPYC, Intel Xeon).", "r²SCAN relaxation of the stack in our DFT code, 10 runs (223 atoms): 177 to 612 s each on 16 vCPUs (AMD EPYC, Intel Xeon)."]}